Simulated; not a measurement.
{"formula": "Sr2La3CuFe4O15", "space_group": "R-3m", "property": "magnetic moments under pressure", "method": {"name": "r²SCAN+U (U = 2.5 eV on Fe), from cells of slightly less and more volume with the shape and atoms relaxed, at 0 K", "program": "dft", "known_error": "In our tests of r²SCAN on three strongly magnetic metals, the net moment's fall with pressure was within 12% of the measured one in two of them, but three times too small in YFe₂, and in 29 crystals whose d ln m/d ln V was 1 or more, another meta-GGA found no magnetic order in half, and typically differed by a factor of two in the rest."}, "notes": ["The remaining notes are on the crystal's structure and ground state.", "r²SCAN binds monovalent Cu in oxides too weakly against divalent Cu and the metal, by about 0.1 eV for each Cu atom in our test against measurement. So it makes Cu₂O unstable against CuO and Cu, though the real one is stable.", "r²SCAN+U can choose the wrong magnetic order, or give one to a crystal that really has none."], "caution": "Some of these results are doubtful; see the notes after them.", "values": {"log_moment_slope_with_log_volume": 0.15, "hydrostatic_bulk_modulus_GPa": 179}, "structure": {"cell": {"a": 5.485, "c": 33.543}, "sites": [["Sr", "6c", 0, 0, 0.401], ["La", "3a", 0, 0, 0], ["La", "6c", 0, 0, 0.1987], ["Cu", "3b", 0, 0, 0.5], ["Fe", "6c", 0, 0, 0.1003], ["Fe", "6c", 0, 0, 0.2999], ["O", "9e", 0.5, 0, 0], ["O", "18h", 0.1624, 0.8376, 0.1342], ["O", "18h", 0.1669, 0.8331, 0.934]], "relaxed_in": "r²SCAN+U (U = 2.5 eV on Fe)", "starting_structure": "a calculated one from the Materials Project"}, "ground_state": {"method": "r²SCAN+U", "program": "dft", "energy_above_hull_meV_per_atom": 17, "magnetic_order": "ferrimagnetic"}, "notes_on_the_results": {"notes": ["With 2% less and more volume (steps of 0.02 in ln V), and the shape and atoms relaxed, in the same magnetic order, the pressure changes by +3.75 and −3.42 GPa, which is a bulk modulus of 179 GPa. Each 1% of volume changes a by 0.34% and c by 0.33%.", "The integral of the spin density's size, which is 0.74 μB per atom, changes by −0.29% when squeezed and by +0.29% when stretched, so d ln m/d ln V is 0.15. The net moment doesn't change.", "Its elastic constants didn't settle whether the structure is mechanically stable, and these results are for it with its symmetry kept.", "The remaining notes are on the crystal's structure and ground state.", "The Fe ions lie on a symmetry axis and, by a rough count from the net moment, may have their d level partly filled, and no run started from a Jahn–Teller distortion that alternates from ion to ion. So r²SCAN+U could have missed a gap that needs such a distortion, or an order of the orbitals or charges.", "The crystal comes out as a metal with its U, which suits insulators: a U favours moments, and an order of charges or orbitals that would open a gap can be missed."]}, "run_times": {"this_property": ["r²SCAN+U relaxation in a fixed cell, 5 runs (25 atoms, 392 k-points, spin-polarised): from 49 s (3 steps) to 75 s (5 steps) on 16 vCPUs (AMD EPYC), summing to 5.4 min."]}}